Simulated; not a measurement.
{"step": "NiCp(NO)* → Ni(NO)* + (Cp)*", "covered_by": "H*, 3 in the cell, or 2.6 a nm²", "abbreviations": {"Cp": "cyclopentadienyl, C5H5"}, "face": "NiSi(111)", "about": "Part of a network of reactions for the thermal atomic layer deposition of NiSi on itself. The slab was cut from the crystal at rev-vdW-DF2's lattice (a = 5.156, b = 3.364, c = 5.600 Å), and is 8.2 Å thick, with its lowest 57% of atoms held and Ni and Si outermost. In rev-vdW-DF2 it had the lowest surface energy, by only 1 to 3%, of 39 endings of 9 low-index faces that aren't polar, each in its smallest cell, at chemical potentials midway between those of the film's equilibria with its two neighbouring solids. In rev-vdW-DF2's tests of this slab with Cl, CO and an adatom, a finer k-mesh than the energies' moved an energy of adsorption by up to 0.01 eV (0.8%), a wider cell (where the site was the same) by 0.009 eV (0.7%), and more held layers by 0.03 eV (2.3%), where the percentages are of those energies' mean size.", "method": "Plane-wave PAW DFT in our DFT code. rev-vdW-DF2 made the structures and vibrations, from starts that learned potentials proposed, and r²SCAN+rVV10, optB88-vdW and RPBE are single points on those structures. optB88-vdW is close kin to rev-vdW-DF2, so their agreement shows little. RPBE has no dispersion, so it binds large fragments too weakly, to the slab and to each other. A star marks what is adsorbed. Energies are electronic, with no zero-point energy unless they say so. PET-MAD ran with D3 dispersion. The slab is Ni42Si48, with its lowest 51 atoms held, in a cell of 1.16 nm² by 25 Å, with a dipole correction. Its k-mesh is 2×2 shifted for structures and 3×3 shifted for energies, which are extrapolated from a Gaussian smearing of 0.2 eV. Each energy had a search for lower electronic states. rev-vdW-DF2's also tested for a magnet, and the other methods have spin only where it found one. In a bond or a structure the slab's atoms are marked (s) and the layer's (l), and z is from the slab's highest atom under the layer alone. Atoms count as bonded within 1.22 times the sum of their covalent radii plus 0.1 Å, and hollows of different stacking aren't told apart. Wavenumbers are with the slab held still, so by the reduced mass the stretch of a bond to one of its atoms is too low, by up to about half where that atom is much the lighter. The layer is held still too, so the stretch of a heavy atom's bond to one of its light atoms can be several times too low. The layer's copies are spectators, and whatever the equation names is added to them. Every structure has that same count, which stay whole on the slab but are arranged anew, and its energy is taken against the layer alone, as its own search arranged it, which needn't be the lowest way. What is added can squeeze the spectators into the rest of a small cell, which can cost more than on a wide face at this coverage. Only a metal atom that is added, bare or in a complex, may bond to spectators, and not if one of its ligands is their like. Any other bond to one counts as another species, and so as another step. Whether such a layer would form, or last at a process's temperature, isn't tested here. Each reactant and product is at its lowest found, in a cell of its own with the whole layer. But NiCp(NO)* was sought by landing the free molecule, so a lower form may lie behind a barrier. A path may pass through such a form, and the values still count from the given one.", "the_layer_alone_in_rev-vdW-DF2": {"copies_by_their_bonds": {"H to 1 Si": 3}}, "search": "The learned potential PET-MAD began 32 scans, tried tops in 96 further arrangements of the spectators, and refined the lowest. DFT tried 2 of its lowest paths, and a lower one may exist. Moves between sites, of the spectators too, are taken to be faster than the step.", "known_errors": ["Against 15 barriers of small molecules on Ru, Rh, Ir and NiAl, derived from measurements (three are those of functionals that match molecular beams, one of them RPBE), the mean absolute error was 0.41 eV (46% of the mean size) in rev-vdW-DF2, 0.50 (55%) in r²SCAN+rVV10, 0.35 (39%) in optB88-vdW and 0.16 (18%) in RPBE. On average rev-vdW-DF2 put the 7 from the gas 0.56 eV (77%) too low, the 5 splittings on the surface 0.29 eV (31%) too low and the 3 recombinations 0.28 eV (22%) too high. In rev-vdW-DF2, 29 differences between them of over 0.2 eV (0.87 on average) were 58% off, and 86% had the right sign. So rev-vdW-DF2 missed our pass mark (0.2 eV and 25%, with differences under 50% off and 85% right in sign). RPBE met it. Trends between faces are barely tested. No measured case had a halogen, a precursor or a large ligand, or was on Mo or a silicide.", "In all 26 whole reactions that were checked against tabulated enthalpies (of metal halides, carbonyls and RuO₄), all four methods put the way from the gaseous precursor to the film too far uphill, by a mean 1.6 to 1.9 eV a molecule (47% to 57% of the mean size). Their spread doesn't show this error, and how it's shared among the steps is unknown.", "That check is of clean faces. Among spectators only two values were checked, water's binding among O on Ru and CO's barrier to burning among O on Rh (with 0.44 of a layer, against the measured 0.5), and the mean absolute error was 0.18 eV (20% of the mean size) in rev-vdW-DF2, 0.33 (37%) in r²SCAN+rVV10, 0.18 (21%) in optB88-vdW and 0.27 (30%) in RPBE. These are too few for a pass.", "A lower arrangement may exist. A fragment that is no step's reactant has seldom had such a start.", "Of 161 random states and tops on covered faces, a search twice as long from another seed found one lower by over 0.1 eV for 29 (18%), by 1.12 eV at most, and only a higher one for 25. It found one for 1 of the 2 that had none.", "In 14 random cases with no spin in the narrower cells, VASP's r²SCAN+rVV10 gave the saddles' heights over their two ends within 0.008 eV of this program's on average (1.0% of their mean size), and 0.04 eV at worst."], "outcome": "The top is a saddle that was converged on DFT's forces, with a negative curvature along its mode. DFT relaxations from its two sides gave the structures before and after it. Those could stop at 0.05 eV/Å, so either may be a shelf and no true minimum. It's the highest point of a path of several stages, not all of which DFT followed. The reactants are still whole on both sides of this saddle, so it only changes how they're bound. A further search went on from there towards the products, and its top lies 0.22 eV lower in rev-vdW-DF2.", "top_above_the_reactants_eV": {"covered": {"rev-vdW-DF2": 0.99, "r²SCAN+rVV10": 1.21, "optB88-vdW": 0.96, "RPBE": 0.96, "range": "0.25 eV, 24% of their mean size (0.25 eV without RPBE)"}, "clean": {"rev-vdW-DF2": 1.15, "r²SCAN+rVV10": 1.25, "optB88-vdW": 1.18, "RPBE": 1.53}}, "top_above_the_free_molecule_eV": {"covered": {"rev-vdW-DF2": -1.29, "r²SCAN+rVV10": -1.63, "optB88-vdW": -1.41, "RPBE": 0.44, "range": "2.07 eV, 174% of their mean size (0.34 eV without RPBE)", "signs": "differ, but only by RPBE's"}, "clean": {"rev-vdW-DF2": -1.62, "r²SCAN+rVV10": -2.02, "optB88-vdW": -1.68, "RPBE": 0.2}}, "rise_of_the_top_from_the_clean_face_eV": {"rev-vdW-DF2": 0.33, "r²SCAN+rVV10": 0.39, "optB88-vdW": 0.27, "RPBE": 0.24, "range": "0.15 eV, 49% of their mean size (0.12 eV without RPBE)", "signs": "agree"}, "entrance": "PET-MAD pressed the molecule through the layer onto the slab and lifted it off in several ways, and DFT relaxed only the highest point of the lowest one or two, with the height of its centre held and springs that keep its bonds from stretching far, which can raise it. A point whose layer then moved by over 0.8 Å is passed over, so the easiest way in may be lower. It lay 2.9 Å from the slab, and at -0.34 eV against the free molecule in rev-vdW-DF2. So no clear barrier over the gas was seen, but the potential may hide one further in.", "rates": {"about": "By transition-state theory, at kT/h over the highest in free energy of the top and the two sides, with no tunnelling, diffusion or count of equivalent paths. Where two fragments meet, a constant is per site, and is to be multiplied by both coverages. The adsorbate's atoms vibrate harmonically on a rigid slab, with imaginary modes and those under 50 cm⁻¹ raised to that, which understates the entropy of what is loosely bound. They leave out the layer's own vibrations and the entropy of its arrangements. The products apart have no energy here, so no rise to them is counted.", "°C": [200, 300, 400], "forward": {"rev-vdW-DF2_zero_point_change_to_the_top_eV": -0.06, "rev-vdW-DF2_prefactor_over_the_top_at_300_°C_per_s": "5.8e+12", "log10_rate_constant_per_s": {"rev-vdW-DF2": [2.8, 4.6, 5.8], "r²SCAN+rVV10": [0.5, 2.6, 4.2], "optB88-vdW": [3.1, 4.8, 6.0], "RPBE": [3.2, 4.9, 6.1], "range": [2.7, 2.3, 1.9], "range_without_RPBE": [2.6, 2.2, 1.8]}}, "from_the_gas": {"about": "Of an ideal gas that is trapped at every collision, and then either leaves or takes this step, on 15 sites a nm². It assumes a free way to where the path begins, which may be a ready hole in the layer, so the real chance may be orders of magnitude lower.", "collisions_per_site_and_s_at_10_Pa": [6500.0, 5900.0, 5500.0], "log10_chance_per_collision_if_the_way_in_is_free": {"rev-vdW-DF2": [0.0, 0.0, 0.0], "r²SCAN+rVV10": [0.0, 0.0, 0.0], "optB88-vdW": [0.0, 0.0, 0.0], "RPBE": [-9.8, -8.9, -8.3], "range": [9.8, 8.9, 8.3], "range_without_RPBE": [0.0, 0.0, 0.0]}}}, "in_rev-vdW-DF2": {"apart": {"NiCp(NO)*": "Ni to 1 Ni and 2 Si; N to 1 Ni and 1 Si; O to 1 Si"}, "along_the_path": {"before": {"eV_against_the_top_on_the_structures_mesh": -0.97, "parting_Ni1–C8_Å": 2.13, "bonded": "Ni to 1 Ni and 2 Si; N to 1 Ni and 1 Si; O to 1 Si"}, "top": {"eV_against_the_top_on_the_structures_mesh": 0.0, "parting_Ni1–C8_Å": 2.1, "bonded": "Ni to 1 Ni and 2 Si; N to 1 Ni and 1 Si; O to 1 Si"}, "after": {"eV_against_the_top_on_the_structures_mesh": -0.49, "parting_Ni1–C8_Å": 2.16, "bonded": "Ni to 2 Si; C to 1 Si; N to 1 Ni and 1 Si; O to 1 Si; Ni to a spectator's H"}}, "at_the_top": {"bonds_to_the_slab_Å": {"Ni1–Si(s)": [2.24, 2.84], "Ni1–Ni(s)": [2.69], "N12–Si(s)": [1.75], "N12–Ni(s)": [2.06], "O13–Si(s)": [1.71]}, "own_bonds_Å": {"C2–C4": 1.41, "Ni1–C6": 2.12, "C4–C6": 1.42, "Ni1–C8": 2.1, "C6–C8": 1.44, "C2–C10": 1.4, "C8–C10": 1.47, "Ni1–N12": 1.9, "N12–O13": 1.5}, "bader_charge_e": -1.94, "bader_charges_e": {"Ni1": 0.3, "C2": -0.03, "C4": -0.03, "C6": -0.13, "C8": -0.17, "C10": -0.11, "N12": -1.02, "O13": -0.97}, "work_function_eV": {"the_layer_alone": 4.91, "with_it": 4.58}, "wavenumbers_cm-1": "51i 59 78 98 111 175 179 217 237 293 320 471 565 585 595 621 709 716 748 782 796 811 849 877 948 994 1040 1045 1086 1237 1286 1311 1394 1425 3076 3080 3091 3116 3132", "to_the_nearest_spectators_Å": ["Ni1–H(l) 1.94", "H11–H(l) 3.13", "H9–H(l) 3.71"], "structure_Å": "Ni1 0.00 0.00 1.20; C2 1.11 -2.64 3.07; H3 1.89 -3.39 3.20; C4 1.13 -1.33 3.60; H5 1.93 -0.90 4.19; C6 -0.05 -0.66 3.21; H7 -0.42 0.28 3.64; C8 -0.82 -1.55 2.37; H9 -1.90 -1.52 2.29; C10 -0.07 -2.82 2.33; H11 -0.52 -3.77 2.07; N12 0.67 1.49 0.23; O13 1.51 2.52 0.93; Si(s) -0.75 -1.51 -0.28; Ni(s) -2.21 0.36 -0.30; Si(s) 2.49 -0.58 -0.03; Ni(s) 1.67 1.03 -1.51; Si(s) -0.72 2.10 -0.64; Si(s) 2.73 2.68 -0.27; H(l) 1.89 -0.42 1.37; H(l) 0.22 -6.77 1.50; H(l) -4.81 -3.68 1.49"}}, "run_times": ["a search for a fragment's layers with the learned potential PET-MAD (117 atoms): 1,780 s on 16 vCPUs (AMD EPYC).", "anneals by molecular dynamics, and relaxations with a learned potential, and not DFT (93 atoms): 86 s on one shared H100.", "relaxations with a learned potential, and not DFT (93 atoms): 1 s on one shared H100.", "rev-vdW-DF2 relaxation of a slab in our DFT code, 5 runs (93 atoms): 55 to 66 s each on 16 vCPUs (AMD EPYC).", "rev-vdW-DF2 single point on a slab in our DFT code, with a search for lower electronic states, 4 runs (93 to 106 atoms): 27 to 350 s each on 16 vCPUs (AMD EPYC).", "a search for a fragment's poses with the learned potential PET-MAD (103 atoms): 1,452 s on 16 vCPUs (AMD EPYC).", "a search for a step's saddles with the learned potential PET-MAD, 3 runs (103 to 106 atoms): 1,728 to 5,890 s each on 16 vCPUs (AMD EPYC, Intel Xeon).", "a search for a fragment's poses among spectators with the learned potential PET-MAD (106 atoms): 858 s on 16 vCPUs (AMD EPYC).", "rev-vdW-DF2 search for a saddle and its ends in our DFT code, with the learned potential PET-MAD choosing the steps, 2 runs (106 atoms): 735 to 968 s each on 16 vCPUs (AMD EPYC).", "r²SCAN+rVV10 single point on a slab in our DFT code, with a search for lower electronic states, 2 runs (93 to 106 atoms): 170 to 229 s each on 16 vCPUs (AMD EPYC, Intel Xeon).", "optB88-vdW single point on a slab in our DFT code, with a search for lower electronic states, 2 runs (93 to 106 atoms): 68 to 107 s each on 16 vCPUs (Intel Xeon).", "RPBE single point on a slab in our DFT code, with a search for lower electronic states, 2 runs (93 to 106 atoms): 58 to 95 s each on 16 vCPUs (Intel Xeon).", "rev-vdW-DF2 force constants of an adsorbate by finite differences in our DFT code, 3 runs (106 atoms): 357 to 771 s each on 16 vCPUs (AMD EPYC, Intel Xeon)."]}